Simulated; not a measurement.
{"material": "ScSi on 3C-SiC(001)", "family": "contacts to silicon carbide", "design": {"semiconductor": "3C-SiC", "face": "(001)", "contact": "ScSi"}, "name": "ScSi on 3C-SiC(001)", "semiconductor": "3C-SiC", "semiconductor_face": "(001)", "contact": "ScSi", "contact_structure": "CrB type", "contact_space_group": "Cmcm", "spin": "none, so any magnetic order is left out", "terminating_element": null, "segregated_element": null, "method": "Periodic cells of alternating semiconductor and contact, each with two interfaces and its own orientation of the contact, which takes the strain. The learned potential PET-MAD chose each cell's endings and arrangement. Our DFT code then relaxed all but the semiconductor's middle in r²SCAN (PAW, 480 eV). A barrier joins r²SCAN's Fermi level to the bulk's HSE06 band edges through the electrostatic potential in that middle, with spin–orbit coupling in the valence edge. It and the interface energy are means of the cell's two interfaces. The interface energy is against the bulk semiconductor and the strained contact, whose strain energy is the learned potential's, at the chemical potentials given, and against the pure element for any added atoms. A relaxation has settled once its forces are under 0.12 eV/Å and the next step promises under 0.03 eV, or once they are under 0.35 eV/Å and two steps have gained under 0.03 eV.", "check_against_measurements": {"summary": "This method failed its comparison with measurements on such contacts. Against 8 published barriers of cleanly laid or reacted contacts on bare 6H-SiC, it was 0.39 eV off (root mean square), and 0.18 eV too high on average. Seven more, on oxygen-covered 3C-SiC, were 0.71 eV too low. Over all 15, the difference between two contacts was 0.51 eV off, which is worse than the 0.41 eV of predicting none, and had the right sign in only 12 of 23 pairs that differ by 0.2 eV or more. Most compounds, and interface energies, are unchecked. The calculated gaps are 0.11 to 0.14 eV under the measured ones in Hara's thesis (Kyoto University). So these values are this method's, and aren't known to be a real contact's.", "properties": {}}, "notes": ["every interface is clean and at 0 K; the search lets the outer 3 to 4 Å of each crystal mix, which for a reactive metal can take up most or all of the contact, as that may be only 11 Å thick", "the search is short and can miss the lowest arrangement, and the barriers have no image lowering or band bending", "the k-mesh is shifted to leave out the zone's centre, so states at a band's very edge aren't sampled; a negative barrier means that the Fermi level lies in the band, and its size is rough", "VASP supplied the band edges' small steps from the k-mesh to the true extrema, and the spin–orbit shift"], "electron_barrier_eV": 0.41, "hole_barrier_eV": 1.81, "hse06_band_gap_eV": 2.22, "interface_energy_J_per_m2": 2.24, "values_are": "means over the cells", "cells_without_a_result": 0, "barrier_standard_error_eV": 0.16, "barrier_standard_error_is": "from the 0.27 eV by which such a contact's cells usually scatter", "chemical_potentials_against_the_elements_eV": {"Si": -0.36, "C": -0.36, "Sc": -1.42}, "cells": [{"contact_face": "(021)", "contact_strains_percent": [2.9, 0.0], "area_angstrom2": 75.8, "formula": "C80Sc31Si112", "electron_barrier_eV": 0.25, "hole_barrier_eV": 1.98, "interface_energy_J_per_m2": 2.32, "rough_electron_barriers_at_the_semiconductors_upper_and_lower_faces_from_the_field_in_its_middle_eV": [0.09, 0.4], "k_mesh": [4, 4, 1], "largest_force_eV_per_angstrom": 0.047, "relaxation_settled": true, "thickest_mixed_layer_angstrom": 0.0, "contact_atoms": 57, "contact_atoms_over_3.6_angstrom_from_the_semiconductors": 40, "structure_from_the_learned_potential": {"lattice_angstrom": [[6.157, 6.157, 0.0], [-6.157, 6.157, 0.0], [1.016, -3.742, 37.745]], "species": ["Si", "Si", "Si", "Si", "Si", "Si", "Sc", "Sc", "Sc", "Sc", "Sc", "Sc", "Si", "Si", "Si", "Si", "Si", "Si", "Si", "Si", "C", "C", "C", "C", "C", "C", "C", "C", "Si", "Si", "Si", "Si", "Si", "Si", "Si", "Si", "C", "C", "C", "C", "C", "C", "C", "C", "Si", "Si", "Si", "Si", "Si", "Si", "Si", "Si", "C", "C", "C", "C", "C", "C", "C", "C", "Si", "Si", "Si", "Si", "Si", "Si", "Si", "Si", "C", "C", "C", "C", "C", "C", "C", "C", "Si", "Si", "Si", "Si", "Si", "Si", "Si", "Si", "C", "C", "C", "C", "C", "C", "C", "C", "Si", "Si", "Si", "Si", "Si", "Si", "Si", "Si", "C", "C", "C", "C", "C", "C", "C", "C", "Si", "Si", "Si", "Si", "Si", "Si", "Si", "Si", "C", "C", "C", "C", "C", "C", "C", "C", "Si", "Si", "Si", "Si", "Si", "Si", "Si", "Si", "C", "C", "C", "C", "C", "C", "C", "C", "Si", "Si", "Si", "Si", "Si", "Si", "Si", "Si", "C", "C", "C", "C", "C", "C", "C", "C", "Si", "Si", "Si", "Si", "Si", "Si", "Si", "Si", "C", "C", "C", "C", "C", "C", "C", "C", "Si", "Si", "Si", "Si", "Si", "Si", "Si", "Si", "Sc", "Sc", "Sc", "Sc", "Sc", "Sc", "Sc", "Si", "Si", "Si", "Si", "Si", "Si", "Sc", "Sc", "Sc", "Sc", "Sc", "Sc", "Si", "Si", "Si", "Si", "Si", "Si", "Sc", "Sc", "Sc", "Sc", "Sc", "Sc", "Si", "Si", "Si", "Si", "Si", "Si", "Sc", "Sc", "Sc", "Sc", "Sc", "Sc"], "cartesian_positions_angstrom": [[3.54, 7.091, -16.37], [-0.468, 7.092, -16.368], [-4.621, 7.06, -16.337], [1.539, 3.276, -15.863], [-2.62, 3.298, -15.819], [-0.46, 9.454, -15.816], [3.591, 4.794, -14.786], [-0.51, 4.795, -14.788], [-2.55, 7.704, -14.653], [-0.539, 1.548, -14.655], [-4.618, 4.803, -14.486], [1.536, 7.628, -14.415], [-2.832, 3.078, -12.566], [-0.252, 9.236, -12.567], [-2.823, 6.103, -12.527], [5.9, 6.105, -12.526], [-0.226, 6.194, -12.502], [3.302, 6.196, -12.501], [-2.757, 9.283, -12.474], [-0.325, 3.125, -12.472], [-3.055, 7.691, -11.476], [-0.025, 1.534, -11.474], [-0.014, 10.762, -11.436], [-3.068, 4.604, -11.435], [-0.003, 7.715, -11.433], [3.095, 4.648, -11.416], [3.08, 7.716, -11.429], [-0.018, 4.647, -11.416], [-4.618, 7.695, -10.412], [1.538, 10.771, -10.376], [1.539, 4.629, -10.369], [1.538, 7.709, -10.364], [-1.537, 7.706, -10.327], [-1.542, 1.548, -10.326], [-1.536, 10.78, -10.308], [-1.544, 4.624, -10.308], [-4.619, 6.164, -9.298], [1.538, 3.074, -9.296], [1.538, 6.165, -9.276], [1.538, 9.242, -9.272], [-1.545, 6.168, -9.248], [-1.542, 9.238, -9.244], [4.621, 6.167, -9.247], [-1.539, 3.082, -9.244], [-6.147, 6.165, -8.171], [3.067, 3.078, -8.172], [-3.091, 6.164, -8.171], [0.01, 3.078, -8.172], [0.004, 6.162, -8.166], [3.072, 6.162, -8.166], [0.005, 9.239, -8.163], [3.072, 9.239, -8.163], [0.004, 4.619, -7.085], [0.004, 10.781, -7.084], [-3.084, 4.624, -7.084], [-3.087, 7.7, -7.082], [3.073, 4.619, -7.085], [0.007, 1.543, -7.082], [0.002, 7.699, -7.08], [3.074, 7.699, -7.08], [-1.54, 10.776, -5.993], [-1.54, 4.62, -5.993], [-1.538, 1.541, -5.991], [-1.542, 7.698, -5.992], [1.539, 4.62, -5.987], [-4.618, 4.62, -5.986], [-4.618, 7.698, -5.984], [1.539, 7.698, -5.985], [-1.539, 3.08, -4.905], [-1.54, 6.159, -4.904], [-4.618, 6.158, -4.9], [1.539, 3.081, -4.9], [1.539, 6.158, -4.9], [1.539, 9.237, -4.9], [-1.54, 9.237, -4.904], [4.617, 6.158, -4.904], [0.0, 0.0, -3.81], [0.0, 3.079, -3.81], [-3.079, 3.079, -3.81], [-3.079, 6.157, -3.81], [3.079, 3.079, -3.81], [3.079, 6.157, -3.81], [0.0, 6.157, -3.81], [0.0, 9.236, -3.81], [0.0, 1.539, -2.721], [0.0, 4.618, -2.721], [-3.079, 4.618, -2.721], [-3.079, 7.696, -2.721], [3.079, 4.618, -2.721], [3.079, 7.696, -2.721], [0.0, 7.696, -2.721], [0.0, 10.775, -2.721], [1.539, 10.775, -1.633], [1.539, 1.539, -1.633], [4.618, 7.696, -1.633], [-1.539, 4.618, -1.633], [-1.539, 7.696, -1.633], [4.618, 4.618, -1.633], [1.539, 4.618, -1.633], [1.539, 7.696, -1.633], [-4.618, 6.157, -0.544], [1.539, 3.079, -0.544], [-1.539, 3.079, -0.544], [-1.539, 6.157, -0.544], [-1.539, 9.236, -0.544], [4.618, 6.157, -0.544], [1.539, 6.157, -0.544], [1.539, 9.236, -0.544], [-3.079, 3.079, 0.544], [-3.079, 6.157, 0.544], [0.0, 0.0, 0.544], [0.0, 3.079, 0.544], [0.0, 6.157, 0.544], [0.0, 9.236, 0.544], [3.079, 3.079, 0.544], [3.079, 6.157, 0.544], [-3.079, 4.618, 1.633], [-3.079, 7.696, 1.633], [0.0, 1.539, 1.633], [0.0, 4.618, 1.633], [0.0, 7.696, 1.633], [0.0, 10.775, 1.633], [3.079, 4.618, 1.633], [3.079, 7.696, 1.633], [4.618, 7.696, 2.721], [-1.539, 4.618, 2.721], [-4.618, 4.618, 2.721], [1.539, 1.539, 2.721], [1.539, 4.618, 2.721], [1.539, 7.696, 2.721], [-1.539, 7.696, 2.721], [4.618, 4.618, 2.721], [-1.539, 3.079, 3.81], [-1.539, 6.157, 3.81], [-4.618, 6.157, 3.81], [1.539, 3.079, 3.81], [1.539, 6.157, 3.81], [1.539, 9.236, 3.81], [-1.539, 9.236, 3.81], [4.618, 6.157, 3.81], [0.006, 0.001, 4.892], [0.004, 3.081, 4.897], [-3.082, 3.081, 4.897], [-3.082, 6.142, 4.892], [3.074, 3.082, 4.894], [3.073, 6.158, 4.893], [0.005, 6.142, 4.891], [0.005, 9.238, 4.893], [0.011, 7.68, 5.965], [-3.088, 7.68, 5.966], [0.01, 1.545, 5.992], [0.015, 10.786, 5.995], [3.065, 4.628, 5.997], [3.068, 7.702, 5.992], [-3.08, 4.608, 6.019], [0.002, 4.608, 6.019], [-1.538, 7.668, 7.006], [-1.539, 1.549, 7.048], [4.62, 4.629, 7.053], [1.522, 7.689, 7.071], [-4.6, 7.69, 7.071], [-1.538, 4.608, 7.102], [1.54, 4.618, 7.107], [-4.618, 4.618, 7.106], [-1.535, 9.218, 8.03], [4.618, 6.171, 8.134], [-1.538, 6.152, 8.159], [1.588, 3.074, 8.198], [1.492, 9.231, 8.196], [-1.54, 3.069, 8.205], [-4.61, 6.156, 8.21], [1.531, 6.156, 8.212], [3.033, 8.887, 9.222], [0.043, 2.725, 9.22], [-2.944, 8.998, 9.226], [-0.128, 9.0, 9.229], [3.116, 6.423, 9.229], [-0.035, 0.264, 9.23], [-0.036, 6.496, 9.283], [-3.042, 6.493, 9.279], [-1.536, 4.486, 10.464], [-4.61, 4.612, 10.576], [1.538, 4.605, 10.556], [4.614, 4.747, 11.188], [-1.559, 7.641, 11.49], [2.689, 7.685, 11.667], [0.37, 1.53, 11.674], [0.485, 9.128, 12.613], [2.565, 2.972, 12.617], [-1.555, 2.977, 12.779], [0.461, 11.494, 13.141], [2.595, 5.339, 13.137], [-1.562, 5.374, 13.154], [0.514, 6.948, 14.248], [-3.619, 6.949, 14.252], [4.605, 6.936, 14.294], [-3.636, 3.652, 14.391], [0.526, 3.656, 14.385], [-1.552, 9.767, 14.437], [2.552, 5.184, 15.549], [0.498, 11.34, 15.554], [-1.554, 5.182, 15.53], [2.547, 7.554, 16.07], [0.504, 1.398, 16.068], [-1.55, 7.54, 16.064], [2.556, 2.943, 17.183], [0.499, 9.105, 17.196], [-1.552, 2.95, 17.192], [-3.604, 5.77, 17.35], [0.5, 5.774, 17.344], [4.602, 5.782, 17.347], [2.549, 7.339, 18.466], [0.5, 1.18, 18.463], [-1.548, 7.335, 18.462], [-3.604, 3.534, 19.0], [0.517, 3.539, 18.98], [-1.566, 9.696, 18.979], [2.553, 5.112, 20.112], [0.48, 11.262, 20.094], [-1.529, 5.104, 20.094], [-3.604, 7.913, 20.275], [0.501, 7.937, 20.302], [-1.554, 1.781, 20.3]]}, "structure_relaxed_in_r2scan": {"lattice_angstrom": [[6.157, 6.157, 0.0], [-6.157, 6.157, 0.0], [1.013, -3.756, 37.762]], "species": ["Si", "Si", "Si", "Si", "Si", "Si", "Sc", "Sc", "Sc", "Sc", "Sc", "Sc", "Si", "Si", "Si", "Si", "Si", "Si", "Si", "Si", "C", "C", "C", "C", "C", "C", "C", "C", "Si", "Si", "Si", "Si", "Si", "Si", "Si", "Si", "C", "C", "C", "C", "C", "C", "C", "C", "Si", "Si", "Si", "Si", "Si", "Si", "Si", "Si", "C", "C", "C", "C", "C", "C", "C", "C", "Si", "Si", "Si", "Si", "Si", "Si", "Si", "Si", "C", "C", "C", "C", "C", "C", "C", "C", "Si", "Si", "Si", "Si", "Si", "Si", "Si", "Si", "C", "C", "C", "C", "C", "C", "C", "C", "Si", "Si", "Si", "Si", "Si", "Si", "Si", "Si", "C", "C", "C", "C", "C", "C", "C", "C", "Si", "Si", "Si", "Si", "Si", "Si", "Si", "Si", "C", "C", "C", "C", "C", "C", "C", "C", "Si", "Si", "Si", "Si", "Si", "Si", "Si", "Si", "C", "C", "C", "C", "C", "C", "C", "C", "Si", "Si", "Si", "Si", "Si", "Si", "Si", "Si", "C", "C", "C", "C", "C", "C", "C", "C", "Si", "Si", "Si", "Si", "Si", "Si", "Si", "Si", "C", "C", "C", "C", "C", "C", "C", "C", "Si", "Si", "Si", "Si", "Si", "Si", "Si", "Si", "Sc", "Sc", "Sc", "Sc", "Sc", "Sc", "Sc", "Si", "Si", "Si", "Si", "Si", "Si", "Sc", "Sc", "Sc", "Sc", "Sc", "Sc", "Si", "Si", "Si", "Si", "Si", "Si", "Sc", "Sc", "Sc", "Sc", "Sc", "Sc", "Si", "Si", "Si", "Si", "Si", "Si", "Sc", "Sc", "Sc", "Sc", "Sc", "Sc"], "cartesian_positions_angstrom": [[3.571, 7.111, -16.344], [-0.485, 7.11, -16.347], [-4.615, 7.032, -16.348], [1.543, 3.275, -15.882], [-2.57, 3.331, -15.83], [-0.501, 9.485, -15.837], [3.536, 4.797, -14.829], [-0.447, 4.796, -14.83], [-2.588, 7.74, -14.658], [-0.487, 1.588, -14.655], [-4.615, 4.797, -14.518], [1.543, 7.624, -14.388], [-2.868, 3.068, -12.524], [-0.207, 9.228, -12.527], [-2.838, 6.093, -12.532], [5.913, 6.091, -12.533], [-0.213, 6.186, -12.507], [3.289, 6.184, -12.506], [-2.746, 9.291, -12.486], [-0.339, 3.136, -12.484], [-3.047, 7.695, -11.479], [-0.032, 1.537, -11.482], [-0.014, 10.76, -11.41], [-3.067, 4.603, -11.411], [0.002, 7.702, -11.411], [3.104, 4.637, -11.403], [3.074, 7.7, -11.411], [-0.027, 4.639, -11.403], [-4.618, 7.698, -10.423], [1.538, 10.772, -10.365], [1.538, 4.619, -10.371], [1.538, 7.693, -10.351], [-1.538, 7.699, -10.329], [-1.541, 1.541, -10.33], [-1.536, 10.777, -10.299], [-1.544, 4.62, -10.3], [-4.618, 6.169, -9.291], [1.538, 3.069, -9.292], [1.538, 6.153, -9.264], [1.538, 9.236, -9.263], [-1.545, 6.165, -9.236], [-1.542, 9.231, -9.235], [4.622, 6.166, -9.236], [-1.537, 3.074, -9.236], [-6.145, 6.165, -8.17], [3.066, 3.074, -8.171], [-3.092, 6.165, -8.171], [0.011, 3.074, -8.171], [0.006, 6.157, -8.164], [3.072, 6.157, -8.164], [0.006, 9.235, -8.163], [3.072, 9.235, -8.163], [0.005, 4.615, -7.08], [0.005, 10.779, -7.08], [-3.084, 4.622, -7.081], [-3.087, 7.698, -7.076], [3.073, 4.615, -7.08], [0.008, 1.54, -7.076], [0.003, 7.696, -7.074], [3.075, 7.696, -7.074], [-1.54, 10.775, -5.993], [-1.54, 4.618, -5.993], [-1.538, 1.54, -5.991], [-1.542, 7.697, -5.991], [1.539, 4.617, -5.986], [-4.618, 4.619, -5.986], [-4.618, 7.698, -5.983], [1.539, 7.696, -5.984], [-1.54, 3.079, -4.9], [-1.539, 6.157, -4.901], [-4.618, 6.157, -4.896], [1.539, 3.08, -4.895], [1.539, 6.156, -4.896], [1.539, 9.236, -4.896], [-1.539, 9.236, -4.9], [4.618, 6.157, -4.901], [0.0, 0.0, -3.81], [0.0, 3.079, -3.81], [-3.079, 3.079, -3.81], [-3.079, 6.157, -3.81], [3.079, 3.079, -3.81], [3.079, 6.157, -3.81], [0.0, 6.157, -3.81], [0.0, 9.236, -3.81], [0.0, 1.539, -2.721], [0.0, 4.618, -2.721], [-3.079, 4.618, -2.721], [-3.079, 7.696, -2.721], [3.079, 4.618, -2.721], [3.079, 7.696, -2.721], [0.0, 7.696, -2.721], [0.0, 10.775, -2.721], [1.539, 10.775, -1.633], [1.539, 1.539, -1.633], [4.618, 7.696, -1.633], [-1.539, 4.618, -1.633], [-1.539, 7.696, -1.633], [4.618, 4.618, -1.633], [1.539, 4.618, -1.633], [1.539, 7.696, -1.633], [-4.618, 6.157, -0.544], [1.539, 3.079, -0.544], [-1.539, 3.079, -0.544], [-1.539, 6.157, -0.544], [-1.539, 9.236, -0.544], [4.618, 6.157, -0.544], [1.539, 6.157, -0.544], [1.539, 9.236, -0.544], [-3.079, 3.079, 0.544], [-3.079, 6.157, 0.544], [0.0, 0.0, 0.544], [0.0, 3.079, 0.544], [0.0, 6.157, 0.544], [0.0, 9.236, 0.544], [3.079, 3.079, 0.544], [3.079, 6.157, 0.544], [-3.079, 4.618, 1.633], [-3.079, 7.696, 1.633], [0.0, 1.539, 1.633], [0.0, 4.618, 1.633], [0.0, 7.696, 1.633], [0.0, 10.775, 1.633], [3.079, 4.618, 1.633], [3.079, 7.696, 1.633], [4.618, 7.696, 2.721], [-1.539, 4.618, 2.721], [-4.618, 4.618, 2.721], [1.539, 1.539, 2.721], [1.539, 4.618, 2.721], [1.539, 7.696, 2.721], [-1.539, 7.696, 2.721], [4.618, 4.618, 2.721], [-1.539, 3.079, 3.81], [-1.539, 6.157, 3.81], [-4.618, 6.157, 3.81], [1.539, 3.079, 3.81], [1.539, 6.157, 3.81], [1.539, 9.236, 3.81], [-1.539, 9.236, 3.81], [4.618, 6.157, 3.81], [0.006, 0.005, 4.897], [0.004, 3.084, 4.901], [-3.082, 3.084, 4.901], [-3.084, 6.146, 4.894], [3.072, 3.088, 4.895], [3.073, 6.161, 4.897], [0.005, 6.146, 4.894], [0.007, 9.245, 4.895], [0.014, 7.687, 5.957], [-3.093, 7.688, 5.958], [0.009, 1.55, 5.992], [0.013, 10.791, 5.991], [3.065, 4.634, 5.991], [3.07, 7.706, 5.991], [-3.081, 4.612, 6.014], [0.002, 4.611, 6.015], [-1.539, 7.695, 6.994], [-1.54, 1.549, 7.057], [4.618, 4.634, 7.054], [1.522, 7.693, 7.076], [-4.601, 7.694, 7.078], [-1.54, 4.621, 7.105], [1.542, 4.623, 7.115], [-4.621, 4.623, 7.114], [-1.539, 9.228, 8.021], [4.618, 6.175, 8.134], [-1.539, 6.187, 8.128], [1.592, 3.072, 8.197], [1.486, 9.227, 8.192], [-1.541, 3.071, 8.208], [-4.613, 6.168, 8.21], [1.535, 6.168, 8.211], [3.022, 8.927, 9.241], [0.051, 2.763, 9.24], [-2.931, 9.044, 9.254], [-0.144, 9.048, 9.254], [3.126, 6.4, 9.269], [-0.045, 0.239, 9.269], [-0.046, 6.481, 9.276], [-3.034, 6.478, 9.277], [-1.538, 4.491, 10.514], [-4.586, 4.622, 10.675], [1.51, 4.614, 10.648], [4.614, 4.724, 11.239], [-1.543, 7.623, 11.457], [2.687, 7.652, 11.664], [0.368, 1.498, 11.668], [0.515, 9.074, 12.61], [2.545, 2.913, 12.601], [-1.552, 2.93, 12.754], [0.47, 11.458, 13.141], [2.588, 5.295, 13.133], [-1.553, 5.348, 13.161], [0.518, 6.89, 14.278], [-3.617, 6.889, 14.272], [4.605, 6.862, 14.298], [-3.619, 3.616, 14.39], [0.52, 3.616, 14.379], [-1.55, 9.714, 14.415], [2.552, 5.145, 15.562], [0.502, 11.302, 15.565], [-1.549, 5.151, 15.544], [2.554, 7.521, 16.064], [0.503, 1.366, 16.066], [-1.55, 7.508, 16.076], [2.555, 2.906, 17.211], [0.497, 9.066, 17.221], [-1.544, 2.912, 17.217], [-3.604, 5.776, 17.344], [0.505, 5.782, 17.339], [4.605, 5.779, 17.331], [2.554, 7.325, 18.464], [0.501, 1.173, 18.463], [-1.55, 7.319, 18.47], [-3.601, 3.516, 18.986], [0.518, 3.531, 18.988], [-1.567, 9.693, 18.99], [2.556, 5.11, 20.163], [0.497, 11.237, 20.099], [-1.546, 5.076, 20.096], [-3.6, 7.937, 20.268], [0.503, 7.945, 20.282], [-1.552, 1.786, 20.286]]}}, {"contact_face": "(110)", "contact_strains_percent": [2.2, -5.1], "area_angstrom2": 56.9, "formula": "C58Sc23Si79", "electron_barrier_eV": 0.47, "hole_barrier_eV": 1.75, "interface_energy_J_per_m2": 2.22, "rough_electron_barriers_at_the_semiconductors_upper_and_lower_faces_from_the_field_in_its_middle_eV": [0.12, 0.83], "k_mesh": [4, 4, 1], "largest_force_eV_per_angstrom": 0.043, "relaxation_settled": true, "thickest_mixed_layer_angstrom": 0.1, "contact_atoms": 41, "contact_atoms_over_3.6_angstrom_from_the_semiconductors": 25, "structure_from_the_learned_potential": {"lattice_angstrom": [[6.157, 0.0, 0.0], [0.0, 9.236, 0.0], [2.36, 1.018, 35.368]], "species": ["Si", "Si", "Si", "Si", "Si", "Si", "Sc", "Sc", "Sc", "Sc", "Sc", "Sc", "C", "C", "C", "C", "Si", "Si", "Si", "Si", "Si", "Si", "C", "C", "C", "C", "C", "C", "Si", "Si", "Si", "Si", "Si", "Si", "C", "C", "C", "C", "C", "C", "Si", "Si", "Si", "Si", "Si", "Si", "C", "C", "C", "C", "C", "C", "Si", "Si", "Si", "Si", "Si", "Si", "C", "C", "C", "C", "C", "C", "Si", "Si", "Si", "Si", "Si", "Si", "C", "C", "C", "C", "C", "C", "Si", "Si", "Si", "Si", "Si", "Si", "C", "C", "C", "C", "C", "C", "Si", "Si", "Si", "Si", "Si", "Si", "C", "C", "C", "C", "C", "C", "Si", "Si", "Si", "Si", "Si", "Si", "C", "C", "C", "C", "C", "C", "Si", "Si", "Si", "Si", "Si", "Si", "C", "C", "C", "C", "C", "C", "Si", "Si", "Si", "Si", "Si", "Si", "Sc", "Sc", "Si", "Sc", "Sc", "Sc", "Si", "Si", "Si", "Si", "Si", "Si", "Sc", "Sc", "Sc", "Sc", "Sc", "Sc", "Si", "Si", "Si", "Si", "Si", "Si", "Sc", "Sc", "Sc", "Sc", "Sc", "Sc"], "cartesian_positions_angstrom": [[5.134, 3.56, -14.992], [3.02, 6.658, -14.946], [1.007, 0.487, -14.906], [2.861, 4.245, -14.581], [0.751, 7.352, -14.505], [4.918, 1.156, -14.499], [4.917, 5.768, -13.076], [2.983, 8.938, -13.033], [1.026, 2.668, -13.008], [1.768, 5.836, -12.576], [4.184, 2.896, -12.482], [6.055, 8.867, -12.358], [0.084, 4.723, -11.55], [2.972, 1.414, -11.509], [3.2, 4.749, -11.434], [6.078, 1.588, -11.43], [4.277, 7.691, -10.395], [1.492, 1.528, -10.386], [4.711, 4.67, -10.358], [1.601, 4.582, -10.341], [1.828, 7.729, -10.341], [4.567, 1.478, -10.338], [4.629, 3.082, -9.276], [1.556, 6.154, -9.265], [4.631, 6.185, -9.261], [1.56, 3.064, -9.256], [1.507, 0.011, -9.248], [4.581, 9.213, -9.248], [0.014, 6.19, -8.19], [0.008, 3.077, -8.179], [6.135, 9.217, -8.177], [3.095, 3.083, -8.173], [3.09, 6.156, -8.163], [3.052, 9.241, -8.153], [0.004, 4.631, -7.098], [6.153, 1.535, -7.089], [3.085, 4.618, -7.076], [3.078, 1.549, -7.074], [3.072, 7.699, -7.073], [6.155, 7.701, -7.071], [1.54, 4.62, -5.996], [4.626, 4.62, -5.995], [1.535, 1.542, -5.992], [4.619, 1.542, -5.99], [4.615, 7.697, -5.986], [1.536, 7.697, -5.984], [1.536, 3.082, -4.902], [1.538, 6.157, -4.899], [1.538, 0.003, -4.899], [4.62, 3.081, -4.901], [4.618, 6.158, -4.899], [4.618, 0.002, -4.899], [3.079, 0.0, -3.81], [3.079, 3.079, -3.81], [3.079, 6.157, -3.81], [6.157, 0.0, -3.81], [6.157, 3.079, -3.81], [6.157, 6.157, -3.81], [3.079, 1.539, -2.721], [3.079, 4.618, -2.721], [3.079, 7.696, -2.721], [6.157, 1.539, -2.721], [6.157, 4.618, -2.721], [6.157, 7.696, -2.721], [4.618, 7.696, -1.633], [4.618, 1.539, -1.633], [4.618, 4.618, -1.633], [1.539, 7.696, -1.633], [1.539, 1.539, -1.633], [1.539, 4.618, -1.633], [4.618, 0.0, -0.544], [4.618, 3.079, -0.544], [4.618, 6.157, -0.544], [1.539, 0.0, -0.544], [1.539, 3.079, -0.544], [1.539, 6.157, -0.544], [0.0, 6.157, 0.544], [0.0, 0.0, 0.544], [0.0, 3.079, 0.544], [3.079, 6.157, 0.544], [3.079, 0.0, 0.544], [3.079, 3.079, 0.544], [0.0, 7.696, 1.633], [0.0, 1.539, 1.633], [0.0, 4.618, 1.633], [3.079, 7.696, 1.633], [3.079, 1.539, 1.633], [3.079, 4.618, 1.633], [1.539, 4.618, 2.721], [1.539, 7.696, 2.721], [1.539, 1.539, 2.721], [4.618, 4.618, 2.721], [4.618, 7.696, 2.721], [4.618, 1.539, 2.721], [1.539, 6.157, 3.81], [1.539, 0.0, 3.81], [1.539, 3.079, 3.81], [4.618, 6.157, 3.81], [4.618, 0.0, 3.81], [4.618, 3.079, 3.81], [3.074, 3.075, 4.895], [3.077, 6.161, 4.896], [3.077, -0.004, 4.9], [6.162, 3.075, 4.892], [6.16, 6.158, 4.9], [6.159, -0.005, 4.894], [6.156, 1.532, 5.981], [3.072, 4.622, 5.983], [0.008, 4.613, 5.986], [3.07, 1.533, 5.994], [0.01, 7.7, 6.003], [3.076, 7.694, 6.01], [4.615, 4.601, 7.044], [4.622, 1.542, 7.062], [1.524, 1.523, 7.075], [1.547, 4.611, 7.078], [4.624, 7.706, 7.084], [1.541, 7.697, 7.104], [4.646, 6.136, 8.116], [1.518, 3.067, 8.139], [4.629, 0.019, 8.162], [4.583, 3.083, 8.157], [1.543, 6.165, 8.218], [1.547, 9.222, 8.22], [6.14, 3.19, 9.192], [3.15, 6.026, 9.204], [3.019, 2.876, 9.258], [6.128, 0.004, 9.279], [3.127, 0.241, 9.28], [6.122, 5.996, 9.306], [1.785, 7.59, 10.814], [4.24, 4.49, 11.048], [0.03, 1.664, 11.058], [4.954, 7.804, 11.587], [1.043, 4.354, 11.681], [2.987, 1.475, 11.764], [3.085, 6.103, 12.908], [1.014, 9.116, 12.919], [5.19, 2.97, 12.998], [0.841, 6.742, 13.38], [2.949, 3.69, 13.481], [4.98, 0.595, 13.506], [3.056, 8.307, 14.529], [5.12, 5.235, 14.536], [1.048, 2.128, 14.605], [2.043, 5.338, 15.53], [4.125, 2.23, 15.545], [0.003, 8.389, 15.533], [0.138, 3.776, 16.633], [2.197, 0.686, 16.638], [4.234, 6.853, 16.621], [-0.017, 1.404, 17.198], [2.026, 7.573, 17.182], [4.081, 4.49, 17.174], [4.211, 9.1, 18.294], [0.11, 6.027, 18.263], [2.176, 2.928, 18.276], [3.197, 6.135, 19.239], [5.261, 3.023, 19.252], [1.13, -0.033, 19.267]]}, "structure_relaxed_in_r2scan": {"lattice_angstrom": [[6.157, 0.0, 0.0], [0.0, 9.236, 0.0], [2.387, 0.983, 35.354]], "species": ["Si", "Si", "Si", "Si", "Si", "Si", "Sc", "Sc", "Sc", "Sc", "Sc", "Sc", "C", "C", "C", "C", "Si", "Si", "Si", "Si", "Si", "Si", "C", "C", "C", "C", "C", "C", "Si", "Si", "Si", "Si", "Si", "Si", "C", "C", "C", "C", "C", "C", "Si", "Si", "Si", "Si", "Si", "Si", "C", "C", "C", "C", "C", "C", "Si", "Si", "Si", "Si", "Si", "Si", "C", "C", "C", "C", "C", "C", "Si", "Si", "Si", "Si", "Si", "Si", "C", "C", "C", "C", "C", "C", "Si", "Si", "Si", "Si", "Si", "Si", "C", "C", "C", "C", "C", "C", "Si", "Si", "Si", "Si", "Si", "Si", "C", "C", "C", "C", "C", "C", "Si", "Si", "Si", "Si", "Si", "Si", "C", "C", "C", "C", "C", "C", "Si", "Si", "Si", "Si", "Si", "Si", "C", "C", "C", "C", "C", "C", "Si", "Si", "Si", "Si", "Si", "Si", "Sc", "Sc", "Si", "Sc", "Sc", "Sc", "Si", "Si", "Si", "Si", "Si", "Si", "Sc", "Sc", "Sc", "Sc", "Sc", "Sc", "Si", "Si", "Si", "Si", "Si", "Si", "Sc", "Sc", "Sc", "Sc", "Sc", "Sc"], "cartesian_positions_angstrom": [[5.124, 3.571, -14.992], [3.022, 6.681, -14.94], [1.001, 0.504, -14.897], [2.861, 4.247, -14.557], [0.746, 7.359, -14.495], [4.893, 1.163, -14.488], [4.906, 5.742, -13.075], [2.952, 8.948, -13.06], [0.998, 2.647, -12.996], [1.767, 5.839, -12.56], [4.188, 2.877, -12.455], [6.039, 8.864, -12.347], [0.095, 4.712, -11.544], [2.971, 1.399, -11.492], [3.211, 4.739, -11.44], [6.07, 1.583, -11.42], [4.289, 7.69, -10.392], [1.492, 1.517, -10.372], [4.722, 4.666, -10.354], [1.597, 4.58, -10.333], [1.832, 7.725, -10.35], [4.563, 1.47, -10.314], [4.627, 3.078, -9.28], [1.562, 6.142, -9.269], [4.633, 6.172, -9.262], [1.559, 3.058, -9.262], [1.513, 0.009, -9.242], [4.583, 9.214, -9.233], [0.016, 6.182, -8.195], [0.008, 3.072, -8.182], [6.14, 9.214, -8.176], [3.093, 3.083, -8.174], [3.092, 6.147, -8.168], [3.053, 9.24, -8.148], [0.003, 4.625, -7.099], [6.155, 1.534, -7.088], [3.085, 4.614, -7.074], [3.081, 1.548, -7.072], [3.073, 7.691, -7.077], [6.157, 7.694, -7.074], [1.539, 4.618, -5.996], [4.626, 4.618, -5.994], [1.536, 1.542, -5.992], [4.621, 1.541, -5.99], [4.616, 7.694, -5.99], [1.537, 7.694, -5.987], [1.536, 3.08, -4.899], [1.538, 6.155, -4.898], [1.54, 0.001, -4.899], [4.621, 3.08, -4.898], [4.618, 6.156, -4.898], [4.618, -0.0, -4.899], [3.079, 0.0, -3.81], [3.079, 3.079, -3.81], [3.079, 6.157, -3.81], [6.157, 0.0, -3.81], [6.157, 3.079, -3.81], [6.157, 6.157, -3.81], [3.079, 1.539, -2.721], [3.079, 4.618, -2.721], [3.079, 7.696, -2.721], [6.157, 1.539, -2.721], [6.157, 4.618, -2.721], [6.157, 7.696, -2.721], [4.618, 7.696, -1.633], [4.618, 1.539, -1.633], [4.618, 4.618, -1.633], [1.539, 7.696, -1.633], [1.539, 1.539, -1.633], [1.539, 4.618, -1.633], [4.618, 0.0, -0.544], [4.618, 3.079, -0.544], [4.618, 6.157, -0.544], [1.539, 0.0, -0.544], [1.539, 3.079, -0.544], [1.539, 6.157, -0.544], [0.0, 6.157, 0.544], [0.0, 0.0, 0.544], [0.0, 3.079, 0.544], [3.079, 6.157, 0.544], [3.079, 0.0, 0.544], [3.079, 3.079, 0.544], [0.0, 7.696, 1.633], [0.0, 1.539, 1.633], [0.0, 4.618, 1.633], [3.079, 7.696, 1.633], [3.079, 1.539, 1.633], [3.079, 4.618, 1.633], [1.539, 4.618, 2.721], [1.539, 7.696, 2.721], [1.539, 1.539, 2.721], [4.618, 4.618, 2.721], [4.618, 7.696, 2.721], [4.618, 1.539, 2.721], [1.539, 6.157, 3.81], [1.539, 0.0, 3.81], [1.539, 3.079, 3.81], [4.618, 6.157, 3.81], [4.618, 0.0, 3.81], [4.618, 3.079, 3.81], [3.074, 3.074, 4.899], [3.077, 6.168, 4.898], [3.078, 0.002, 4.907], [6.162, 3.077, 4.894], [6.159, 6.16, 4.902], [6.155, 0.0, 4.896], [6.15, 1.537, 5.983], [3.077, 4.626, 5.973], [0.01, 4.613, 5.987], [3.071, 1.538, 6.01], [0.002, 7.705, 5.995], [3.074, 7.702, 6.014], [4.611, 4.608, 7.046], [4.626, 1.544, 7.088], [1.512, 1.528, 7.088], [1.557, 4.617, 7.075], [4.627, 7.715, 7.092], [1.527, 7.714, 7.106], [4.663, 6.136, 8.121], [1.535, 3.076, 8.136], [4.625, 0.018, 8.179], [4.589, 3.098, 8.174], [1.546, 6.172, 8.191], [1.509, 9.237, 8.235], [6.163, 3.312, 9.181], [3.148, 6.1, 9.202], [3.014, 2.833, 9.293], [6.101, -0.042, 9.356], [3.107, 0.206, 9.303], [6.148, 5.956, 9.298], [1.785, 7.537, 10.848], [4.198, 4.506, 11.011], [0.123, 1.787, 10.992], [5.008, 7.678, 11.62], [1.035, 4.416, 11.687], [2.995, 1.456, 11.741], [3.096, 6.094, 12.868], [1.026, 9.103, 12.892], [5.164, 2.911, 12.907], [0.853, 6.727, 13.418], [2.943, 3.656, 13.454], [4.973, 0.509, 13.464], [3.036, 8.26, 14.538], [5.111, 5.179, 14.503], [1.027, 2.11, 14.574], [2.084, 5.308, 15.515], [4.154, 2.202, 15.499], [0.02, 8.361, 15.535], [0.142, 3.765, 16.595], [2.201, 0.668, 16.606], [4.241, 6.818, 16.609], [-0.016, 1.369, 17.18], [2.037, 7.535, 17.183], [4.084, 4.446, 17.177], [4.193, 9.06, 18.275], [0.096, 5.978, 18.256], [2.147, 2.882, 18.248], [3.237, 6.11, 19.237], [5.29, 3.009, 19.23], [1.162, -0.04, 19.246]]}}, {"contact_face": "(010)", "contact_strains_percent": [6.3, -2.4], "area_angstrom2": 75.8, "formula": "C72Sc30Si110", "electron_barrier_eV": 0.52, "hole_barrier_eV": 1.71, "interface_energy_J_per_m2": 2.18, "k_mesh": [4, 4, 1], "largest_force_eV_per_angstrom": 0.056, "relaxation_settled": true, "thickest_mixed_layer_angstrom": 0.0, "contact_atoms": 60, "contact_atoms_over_3.6_angstrom_from_the_semiconductors": 40, "structure_from_the_learned_potential": {"lattice_angstrom": [[6.157, 6.157, 0.0], [-6.157, 6.157, 0.0], [1.613, -1.605, 36.702]], "species": ["Sc", "Sc", "Sc", "Sc", "Sc", "Sc", "Sc", "Sc", "Sc", "Sc", "Si", "Si", "Si", "Si", "Si", "Si", "Si", "Si", "Si", "Si", "Si", "Si", "Si", "C", "C", "C", "C", "C", "C", "C", "C", "Si", "Si", "Si", "Si", "Si", "Si", "Si", "Si", "C", "C", "C", "C", "C", "C", "C", "C", "Si", "Si", "Si", "Si", "Si", "Si", "Si", "Si", "C", "C", "C", "C", "C", "C", "C", "C", "Si", "Si", "Si", "Si", "Si", "Si", "Si", "Si", "C", "C", "C", "C", "C", "C", "C", "C", "Si", "Si", "Si", "Si", "Si", "Si", "Si", "Si", "C", "C", "C", "C", "C", "C", "C", "C", "Si", "Si", "Si", "Si", "Si", "Si", "Si", "Si", "C", "C", "C", "C", "C", "C", "C", "C", "Si", "Si", "Si", "Si", "Si", "Si", "Si", "Si", "C", "C", "C", "C", "C", "C", "C", "C", "Si", "Si", "Si", "Si", "Si", "Si", "Si", "Si", "C", "C", "C", "C", "C", "C", "C", "C", "Si", "Si", "Si", "Si", "Si", "Si", "Si", "Si", "C", "C", "C", "C", "C", "C", "C", "C", "Si", "Si", "Si", "Si", "Si", "Si", "Si", "Si", "Si", "Si", "Si", "Si", "Si", "Sc", "Sc", "Sc", "Sc", "Sc", "Sc", "Sc", "Sc", "Sc", "Sc", "Si", "Si", "Si", "Si", "Si", "Si", "Si", "Si", "Si", "Si", "Sc", "Sc", "Sc", "Sc", "Sc", "Sc", "Sc", "Sc", "Sc", "Sc", "Si", "Si", "Si", "Si", "Si", "Si", "Si", "Si", "Si", "Si"], "cartesian_positions_angstrom": [[4.565, 7.698, -15.119], [-4.057, 6.461, -15.078], [0.866, 8.898, -15.009], [3.328, 4.022, -14.994], [-0.349, 5.222, -14.98], [0.935, 2.73, -12.915], [2.201, 6.571, -12.88], [-1.722, 7.672, -12.852], [-0.332, 11.266, -12.818], [-2.888, 4.044, -12.797], [-1.45, 1.553, -12.565], [-4.199, 6.462, -12.456], [0.814, 8.771, -12.307], [-0.306, 5.107, -12.184], [3.304, 4.16, -12.158], [1.514, 4.648, -10.488], [1.531, 10.783, -10.433], [-4.126, 7.634, -10.352], [-1.325, 10.746, -10.323], [-1.763, 4.648, -10.322], [4.227, 7.698, -10.322], [1.79, 7.772, -10.278], [-1.717, 7.699, -10.22], [1.538, 3.086, -9.389], [1.516, 6.152, -9.316], [4.595, 6.153, -9.276], [-1.564, 3.09, -9.272], [-4.59, 6.153, -9.26], [1.546, 9.283, -9.21], [-1.495, 9.264, -9.195], [-1.565, 6.131, -9.188], [0.003, 3.064, -8.241], [0.008, 0.023, -8.204], [3.081, 3.104, -8.191], [-0.002, 6.14, -8.181], [3.065, 6.143, -8.181], [-3.081, 3.107, -8.131], [0.026, 9.244, -8.131], [-3.095, 6.148, -8.118], [0.014, 4.594, -7.11], [0.004, 1.552, -7.111], [3.073, 7.691, -7.09], [-3.094, 7.721, -7.085], [3.062, 4.623, -7.086], [0.011, 7.682, -7.081], [0.005, 10.801, -7.078], [-3.078, 4.622, -7.033], [-1.535, 1.541, -6.002], [4.616, 4.626, -5.995], [-1.54, 7.701, -5.995], [1.531, 1.551, -5.992], [1.534, 4.613, -5.991], [-1.524, 4.614, -5.986], [1.541, 7.69, -5.984], [1.533, 10.784, -5.97], [-1.535, 3.075, -4.903], [-1.536, 6.16, -4.905], [-4.62, 6.169, -4.897], [1.536, 3.081, -4.898], [1.538, 6.152, -4.9], [1.536, 9.234, -4.898], [-1.539, 9.24, -4.906], [4.617, 6.162, -4.906], [0.0, 0.0, -3.81], [0.0, 3.079, -3.81], [-3.079, 3.079, -3.81], [-3.079, 6.157, -3.81], [3.079, 3.079, -3.81], [3.079, 6.157, -3.81], [0.0, 6.157, -3.81], [0.0, 9.236, -3.81], [0.0, 1.539, -2.721], [0.0, 4.618, -2.721], [-3.079, 4.618, -2.721], [-3.079, 7.696, -2.721], [3.079, 4.618, -2.721], [3.079, 7.696, -2.721], [0.0, 7.696, -2.721], [0.0, 10.775, -2.721], [1.539, 10.775, -1.633], [1.539, 1.539, -1.633], [4.618, 7.696, -1.633], [-1.539, 4.618, -1.633], [-1.539, 7.696, -1.633], [4.618, 4.618, -1.633], [1.539, 4.618, -1.633], [1.539, 7.696, -1.633], [-4.618, 6.157, -0.544], [1.539, 3.079, -0.544], [-1.539, 3.079, -0.544], [-1.539, 6.157, -0.544], [-1.539, 9.236, -0.544], [4.618, 6.157, -0.544], [1.539, 6.157, -0.544], [1.539, 9.236, -0.544], [-3.079, 3.079, 0.544], [-3.079, 6.157, 0.544], [0.0, 0.0, 0.544], [0.0, 3.079, 0.544], [0.0, 6.157, 0.544], [0.0, 9.236, 0.544], [3.079, 3.079, 0.544], [3.079, 6.157, 0.544], [-3.079, 4.618, 1.633], [-3.079, 7.696, 1.633], [0.0, 1.539, 1.633], [0.0, 4.618, 1.633], [0.0, 7.696, 1.633], [0.0, 10.775, 1.633], [3.079, 4.618, 1.633], [3.079, 7.696, 1.633], [4.618, 7.696, 2.721], [-1.539, 4.618, 2.721], [-4.618, 4.618, 2.721], [1.539, 1.539, 2.721], [1.539, 4.618, 2.721], [1.539, 7.696, 2.721], [-1.539, 7.696, 2.721], [4.618, 4.618, 2.721], [-1.539, 3.079, 3.81], [-1.539, 6.157, 3.81], [-4.618, 6.157, 3.81], [1.539, 3.079, 3.81], [1.539, 6.157, 3.81], [1.539, 9.236, 3.81], [-1.539, 9.236, 3.81], [4.618, 6.157, 3.81], [-0.001, -0.003, 4.901], [0.006, 3.079, 4.894], [-3.083, 3.071, 4.884], [-3.074, 6.17, 4.895], [3.084, 3.072, 4.9], [3.075, 6.154, 4.902], [0.001, 6.159, 4.908], [-0.006, 9.225, 4.902], [-3.079, 4.619, 5.944], [3.057, 7.698, 5.988], [0.019, 1.547, 5.987], [-0.019, 10.758, 5.992], [3.079, 4.6, 5.994], [0.008, 4.612, 5.999], [-0.008, 7.696, 6.019], [-3.051, 7.708, 6.018], [1.552, 10.756, 7.027], [-1.542, 1.561, 7.039], [-1.564, 4.612, 7.042], [-4.596, 7.691, 7.09], [1.56, 4.601, 7.09], [4.598, 4.615, 7.1], [1.52, 7.699, 7.113], [-1.52, 7.695, 7.15], [-4.59, 6.129, 8.099], [4.597, 6.198, 8.104], [-1.582, 3.081, 8.117], [1.547, 9.26, 8.166], [-1.546, 6.13, 8.182], [1.55, 6.13, 8.187], [1.549, 3.052, 8.225], [-1.54, 9.231, 8.299], [0.0, 12.136, 9.132], [-0.071, 3.326, 9.186], [-3.104, 5.92, 9.229], [3.114, 6.369, 9.231], [0.004, 5.759, 9.232], [0.069, 9.725, 9.259], [3.075, 9.228, 9.338], [-3.103, 9.203, 9.397], [3.549, 4.838, 11.064], [-3.563, 7.375, 11.09], [-1.051, 2.339, 11.216], [1.239, 9.641, 11.36], [-0.003, 6.237, 11.474], [-2.494, 4.794, 11.704], [2.6, 7.361, 11.731], [0.034, 12.112, 11.763], [1.145, 3.727, 11.791], [-1.186, 8.623, 11.817], [-3.668, 7.334, 13.889], [3.697, 4.854, 13.903], [-1.183, 2.396, 13.917], [1.248, 9.782, 13.986], [0.016, 6.092, 14.028], [-1.232, 8.573, 14.583], [0.02, 12.242, 14.553], [2.514, 7.321, 14.572], [1.263, 3.626, 14.567], [-2.455, 4.857, 14.561], [-1.853, 6.711, 16.115], [-0.615, 10.407, 16.114], [1.89, 5.477, 16.122], [0.646, 1.777, 16.094], [3.112, 9.168, 16.109], [-3.066, 9.172, 16.746], [4.344, 6.712, 16.736], [0.632, 7.94, 16.736], [-0.586, 4.244, 16.735], [-4.301, 5.467, 16.733], [-1.824, 6.704, 18.874], [-0.599, 10.392, 18.876], [1.873, 5.475, 18.882], [0.642, 1.781, 18.868], [3.105, 9.162, 18.873], [-3.056, 9.17, 19.51], [4.325, 6.71, 19.491], [0.635, 7.931, 19.505], [-0.582, 4.238, 19.502], [-4.284, 5.463, 19.48], [-3.659, 7.336, 21.024], [3.708, 4.857, 21.046], [0.018, 6.088, 21.053], [-1.206, 2.408, 21.05], [1.248, 9.75, 21.038]]}, "structure_relaxed_in_r2scan": {"lattice_angstrom": [[6.157, 6.157, 0.0], [-6.157, 6.157, 0.0], [1.602, -1.602, 36.675]], "species": ["Sc", "Sc", "Sc", "Sc", "Sc", "Sc", "Sc", "Sc", "Sc", "Sc", "Si", "Si", "Si", "Si", "Si", "Si", "Si", "Si", "Si", "Si", "Si", "Si", "Si", "C", "C", "C", "C", "C", "C", "C", "C", "Si", "Si", "Si", "Si", "Si", "Si", "Si", "Si", "C", "C", "C", "C", "C", "C", "C", "C", "Si", "Si", "Si", "Si", "Si", "Si", "Si", "Si", "C", "C", "C", "C", "C", "C", "C", "C", "Si", "Si", "Si", "Si", "Si", "Si", "Si", "Si", "C", "C", "C", "C", "C", "C", "C", "C", "Si", "Si", "Si", "Si", "Si", "Si", "Si", "Si", "C", "C", "C", "C", "C", "C", "C", "C", "Si", "Si", "Si", "Si", "Si", "Si", "Si", "Si", "C", "C", "C", "C", "C", "C", "C", "C", "Si", "Si", "Si", "Si", "Si", "Si", "Si", "Si", "C", "C", "C", "C", "C", "C", "C", "C", "Si", "Si", "Si", "Si", "Si", "Si", "Si", "Si", "C", "C", "C", "C", "C", "C", "C", "C", "Si", "Si", "Si", "Si", "Si", "Si", "Si", "Si", "C", "C", "C", "C", "C", "C", "C", "C", "Si", "Si", "Si", "Si", "Si", "Si", "Si", "Si", "Si", "Si", "Si", "Si", "Si", "Sc", "Sc", "Sc", "Sc", "Sc", "Sc", "Sc", "Sc", "Sc", "Sc", "Si", "Si", "Si", "Si", "Si", "Si", "Si", "Si", "Si", "Si", "Sc", "Sc", "Sc", "Sc", "Sc", "Sc", "Sc", "Sc", "Sc", "Sc", "Si", "Si", "Si", "Si", "Si", "Si", "Si", "Si", "Si", "Si"], "cartesian_positions_angstrom": [[4.575, 7.697, -15.087], [-4.055, 6.448, -15.057], [0.885, 8.936, -14.992], [3.338, 4.009, -14.977], [-0.339, 5.212, -14.961], [0.885, 2.751, -12.856], [2.211, 6.541, -12.843], [-1.694, 7.667, -12.852], [-0.305, 11.272, -12.783], [-2.894, 4.058, -12.76], [-1.464, 1.537, -12.533], [-4.186, 6.493, -12.45], [0.839, 8.763, -12.315], [-0.316, 5.148, -12.185], [3.315, 4.114, -12.171], [1.515, 4.644, -10.499], [1.546, 10.782, -10.429], [-4.15, 7.637, -10.328], [-1.319, 10.743, -10.314], [-1.78, 4.639, -10.319], [4.25, 7.69, -10.295], [1.8, 7.769, -10.274], [-1.709, 7.705, -10.241], [1.537, 3.097, -9.371], [1.517, 6.146, -9.313], [4.602, 6.144, -9.265], [-1.563, 3.089, -9.262], [-4.59, 6.145, -9.252], [1.544, 9.284, -9.212], [-1.502, 9.258, -9.19], [-1.565, 6.129, -9.194], [0.003, 3.067, -8.228], [0.012, 0.018, -8.197], [3.081, 3.105, -8.186], [-0.009, 6.137, -8.184], [3.064, 6.135, -8.176], [-3.084, 3.105, -8.129], [0.021, 9.239, -8.133], [-3.089, 6.144, -8.119], [0.011, 4.598, -7.1], [0.005, 1.549, -7.104], [3.071, 7.689, -7.087], [-3.092, 7.716, -7.083], [3.06, 4.621, -7.075], [0.008, 7.68, -7.08], [0.006, 10.795, -7.074], [-3.078, 4.619, -7.03], [-1.536, 1.539, -6.003], [4.618, 4.624, -5.995], [-1.54, 7.699, -5.996], [1.534, 1.548, -5.992], [1.531, 4.613, -5.988], [-1.526, 4.614, -5.985], [1.538, 7.689, -5.985], [1.533, 10.781, -5.972], [-1.536, 3.074, -4.901], [-1.536, 6.159, -4.902], [-4.62, 6.166, -4.895], [1.536, 3.079, -4.896], [1.538, 6.152, -4.897], [1.536, 9.232, -4.896], [-1.538, 9.239, -4.904], [4.618, 6.161, -4.904], [0.0, 0.0, -3.81], [0.0, 3.079, -3.81], [-3.079, 3.079, -3.81], [-3.079, 6.157, -3.81], [3.079, 3.079, -3.81], [3.079, 6.157, -3.81], [0.0, 6.157, -3.81], [0.0, 9.236, -3.81], [0.0, 1.539, -2.721], [0.0, 4.618, -2.721], [-3.079, 4.618, -2.721], [-3.079, 7.696, -2.721], [3.079, 4.618, -2.721], [3.079, 7.696, -2.721], [0.0, 7.696, -2.721], [0.0, 10.775, -2.721], [1.539, 10.775, -1.633], [1.539, 1.539, -1.633], [4.618, 7.696, -1.633], [-1.539, 4.618, -1.633], [-1.539, 7.696, -1.633], [4.618, 4.618, -1.633], [1.539, 4.618, -1.633], [1.539, 7.696, -1.633], [-4.618, 6.157, -0.544], [1.539, 3.079, -0.544], [-1.539, 3.079, -0.544], [-1.539, 6.157, -0.544], [-1.539, 9.236, -0.544], [4.618, 6.157, -0.544], [1.539, 6.157, -0.544], [1.539, 9.236, -0.544], [-3.079, 3.079, 0.544], [-3.079, 6.157, 0.544], [0.0, 0.0, 0.544], [0.0, 3.079, 0.544], [0.0, 6.157, 0.544], [0.0, 9.236, 0.544], [3.079, 3.079, 0.544], [3.079, 6.157, 0.544], [-3.079, 4.618, 1.633], [-3.079, 7.696, 1.633], [0.0, 1.539, 1.633], [0.0, 4.618, 1.633], [0.0, 7.696, 1.633], [0.0, 10.775, 1.633], [3.079, 4.618, 1.633], [3.079, 7.696, 1.633], [4.618, 7.696, 2.721], [-1.539, 4.618, 2.721], [-4.618, 4.618, 2.721], [1.539, 1.539, 2.721], [1.539, 4.618, 2.721], [1.539, 7.696, 2.721], [-1.539, 7.696, 2.721], [4.618, 4.618, 2.721], [-1.539, 3.079, 3.81], [-1.539, 6.157, 3.81], [-4.618, 6.157, 3.81], [1.539, 3.079, 3.81], [1.539, 6.157, 3.81], [1.539, 9.236, 3.81], [-1.539, 9.236, 3.81], [4.618, 6.157, 3.81], [-0.001, -0.002, 4.904], [0.006, 3.077, 4.897], [-3.082, 3.073, 4.886], [-3.075, 6.169, 4.897], [3.082, 3.07, 4.9], [3.075, 6.157, 4.903], [0.001, 6.158, 4.911], [-0.005, 9.231, 4.904], [-3.079, 4.619, 5.944], [3.062, 7.7, 5.985], [0.018, 1.546, 5.99], [-0.017, 10.761, 5.994], [3.077, 4.598, 5.986], [0.008, 4.61, 5.999], [-0.007, 7.7, 6.013], [-3.06, 7.707, 6.013], [1.554, 10.762, 7.032], [-1.541, 1.555, 7.043], [-1.566, 4.613, 7.04], [-4.6, 7.685, 7.098], [1.562, 4.601, 7.088], [4.594, 4.616, 7.095], [1.524, 7.704, 7.107], [-1.526, 7.697, 7.138], [-4.592, 6.13, 8.108], [4.597, 6.188, 8.099], [-1.591, 3.081, 8.117], [1.557, 9.258, 8.162], [-1.548, 6.133, 8.176], [1.555, 6.137, 8.178], [1.549, 3.055, 8.23], [-1.554, 9.23, 8.283], [-0.012, 12.134, 9.154], [-0.082, 3.338, 9.184], [-3.101, 5.922, 9.231], [3.117, 6.366, 9.226], [0.008, 5.789, 9.207], [0.068, 9.699, 9.241], [3.075, 9.233, 9.344], [-3.1, 9.208, 9.407], [3.615, 4.845, 11.085], [-3.612, 7.373, 11.094], [-1.046, 2.384, 11.22], [1.22, 9.643, 11.362], [0.026, 6.212, 11.448], [-2.487, 4.796, 11.676], [2.596, 7.377, 11.698], [0.042, 12.142, 11.764], [1.206, 3.732, 11.772], [-1.211, 8.562, 11.776], [-3.66, 7.35, 13.887], [3.699, 4.85, 13.903], [-1.187, 2.41, 13.902], [1.239, 9.794, 13.968], [0.021, 6.098, 14.001], [-1.235, 8.565, 14.562], [0.018, 12.265, 14.544], [2.507, 7.311, 14.542], [1.271, 3.637, 14.556], [-2.45, 4.884, 14.532], [-1.848, 6.71, 16.111], [-0.61, 10.411, 16.12], [1.89, 5.483, 16.128], [0.639, 1.787, 16.096], [3.109, 9.177, 16.097], [-3.059, 9.172, 16.737], [4.335, 6.713, 16.715], [0.637, 7.948, 16.72], [-0.589, 4.249, 16.718], [-4.294, 5.488, 16.71], [-1.823, 6.702, 18.886], [-0.601, 10.402, 18.875], [1.866, 5.472, 18.898], [0.64, 1.792, 18.87], [3.101, 9.179, 18.878], [-3.056, 9.168, 19.499], [4.319, 6.714, 19.481], [0.63, 7.95, 19.487], [-0.582, 4.233, 19.488], [-4.283, 5.479, 19.464], [-3.67, 7.32, 21.038], [3.713, 4.866, 21.049], [0.026, 6.09, 21.052], [-1.205, 2.41, 21.054], [1.241, 9.77, 21.05]]}}], "notes_on_the_results": {"notes": ["the chemical potentials given are in the middle of the range that the two crystals allow; the search could add or remove atoms at those, as if from a reservoir, and the interface energy includes what that gained; had the two crystals been their only source, with pure elements left over, the same cells would give about 2.4 J/m², or less if those elements reacted in turn"]}, "run_times": ["structure search with the learned potential PET-MAD, 3 runs (160 to 223 atoms): 825 to 1,143 s each on 16 vCPUs (AMD EPYC).", "r²SCAN relaxation in our DFT code, 3 runs (160 to 223 atoms): 84 to 376 s each on 16 vCPUs (AMD EPYC, Intel Xeon).", "r²SCAN single point in our DFT code (223 atoms): 743 s on 16 vCPUs (AMD EPYC).", "r²SCAN single point in our DFT code, 2 runs (160 to 212 atoms): 85 to 689 s each on 16 vCPUs (AMD EPYC, Intel Xeon)."]}